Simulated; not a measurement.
{"formula": "Y2CoZn", "space_group": "P4/mmm", "property": "orbital make-up of the electronic states", "method": {"name": "r²SCAN, with Löwdin's projections of the states", "program": "our DFT code", "known_error": "In our tests on 61 crystals, our DFT code and VASP agreed within 0.05 eV on a centre and 1 point on a share nine times in ten, but another choice of orbitals often changes a share by 10 to 60% of itself, and typically moves a centre by 0.1 eV, or by 0.3 for an early metal's d and 0.7 for a metal's p."}, "notes": ["Our DFT code projects the states on free atoms' orbitals, made orthogonal by Löwdin's method, and our own script averages over energy, so counts and shares are approximate.", "A shell's centre is the mean energy of the middle 80% of its filled states, over all its element's atoms, and its marks are the means around their 10% and 90% points. Its count includes its share of the bonds, so a formally empty shell has one too.", "In our tests against measurement (in arXiv:1505.05245 and arXiv:2007.11150), r²SCAN put the d states of Zn and Cd 1.6 to 3.2 eV too high.", "Energies are from the Fermi level, and states are counted down to −12 eV, or −17 for Y 4d and Zn 3d. A shell may have gaps between its marks, so its centre is a mean and needn't be a level. Weight in a distant band can pull a mark far out, and the centre too.", "Densities of states are of both spins, and are converged to about 5%, except beside narrow peaks and in dips. Those at the Fermi level are averaged over about 0.1 eV, so beside a steep edge they take in its tail.", "The rest of the states lies in shells that aren't named, such as most elements' outer s, or in no orbital, as between the atoms. Most metals' empty p shells aren't projected on, so their neighbours' counts and shares take in part of that weight.", "The d shell of Y is wide enough to take in part of the neighbours' states, so its weight in the filled states and at the Fermi level can be too high.", "The remaining notes are on the crystal's structure and ground state.", "r²SCAN can give a metal moments that are too large, or that the real one lacks, and can choose the wrong order."], "values": {"filled_shells": {"Y 4d": {"electrons_per_atom": 2.4, "centre_eV": -1.69, "lower_mark_eV": -3.9, "upper_mark_eV": -0.3}, "Co 3d": {"electrons_per_atom": 7.8, "centre_eV": -1.86, "lower_mark_eV": -2.9, "upper_mark_eV": -0.9}, "Zn 3d": {"electrons_per_atom": 9.9, "centre_eV": -7.13, "lower_mark_eV": -7.2, "upper_mark_eV": -7.0}}, "states_at_the_fermi_level_per_eV_per_atom": 0.56, "mean_states_per_eV_per_atom_in_ranges_from_the_fermi_level": {"−1.5 to 0 eV": 1.09, "−0.3 to 0 eV": 0.72, "0 to 0.3 eV": 0.48, "0 to 1.5 eV": 0.53}, "shares_at_the_fermi_level_percent": {"Y 4d": 57, "Co 3d": 11, "Zn 3d": 1, "the rest": 32}, "states_at_the_fermi_level_per_eV_per_atom_of_its_element": {"Y 4d": 0.63, "Co 3d": 0.25, "Zn 3d": 0.013}}, "structure": {"cell": {"a": 3.458, "c": 7.081}, "sites": [["Y", "2g", 0, 0, 0.2331], ["Co", "1c", 0.5, 0.5, 0], ["Zn", "1d", 0.5, 0.5, 0.5]], "relaxed_in": "r²SCAN", "starting_structure": "a calculated one from the Alexandria database"}, "ground_state": {"method": "r²SCAN", "program": "our DFT code", "energy_above_hull_meV_per_atom": 0, "magnetic_order": "antiferromagnetic"}, "notes_on_the_results": {"notes": ["Within 1.5 eV of the Fermi level the density of states, per eV and atom and averaged over about 0.1 eV, is highest (2.11) at −1.10 eV. It stays above half of that from −1.43 to −0.83 eV. Within 1.5 eV of the Fermi level it is lowest (0.38) at +1.40 eV."]}, "run_times": {"this_property": ["Our DFT code, r²SCAN single point with density of states (8 atoms, 300 k-points, 1,805-point k-mesh for the density of states, spin-polarised): 19 s on 16 vCPUs (AMD EPYC)."]}}